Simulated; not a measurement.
{"formula": "Sr2ZnS3", "space_group": "Pnma", "property": "Raman spectrum", "method": {"name": "harmonic modes at Γ, from force constants, Born charges and Raman tensors by perturbation theory in r²SCAN, with Placzek's formula for a powder's areas at 532 nm and 300 K, off resonance", "program": "The DFT code, with our own scripts for the modes, their symmetries and their areas", "known_error": "In our tests on 40 insulators, half of 110 measured Raman lines were met within 1.4%, and nine in ten within 7%; the line of largest area was the one that is measured strongest in 8 of 10 crystals (whose spectra we took from memory), and no efficiency was set against a measured one."}, "notes": ["Strongest means of largest area. Widths aren't calculated, and a narrow line may stand taller.", "Only a few kinds of bond are examined in naming a mode's motion, so it may also stretch others.", "The remaining notes are on the crystal's structure and ground state.", "The gap in r²SCAN is typically 20 to 30% too narrow, by our tests."], "caution": "Some of these results are doubtful; see the notes after them.", "structure": {"cell": {"a": 8.481, "b": 4.072, "c": 16.438}, "sites": [["Sr", "4c", 0.0804, 0.25, 0.2149], ["Sr", "4c", 0.2424, 0.25, 0.9579], ["Zn", "4c", 0.128, 0.25, 0.6338], ["S", "4c", 0.0061, 0.25, 0.4006], ["S", "4c", 0.1812, 0.25, 0.7737], ["S", "4c", 0.3737, 0.25, 0.5719]], "relaxed_in": "r²SCAN", "starting_structure": "a calculated one from the Materials Project"}, "values": {"lines_allowed_by_symmetry": 36, "strongest_line_cm-1": 321, "strongest_line_percent_of_area": 25, "strongest_line_efficiency_1e-9_per_cm_per_sr": 110, "total_efficiency_1e-9_per_cm_per_sr": 430, "lines": [{"frequency_cm-1": 49, "symmetry": "Ag", "area_percent_of_strongest": null, "kinetic_energy_and_motion": "Sr 62%, S 22%, Zn 16%"}, {"frequency_cm-1": 53, "symmetry": "B1g", "area_percent_of_strongest": 5, "kinetic_energy_and_motion": "Sr 55%, S 26%, Zn 19%"}, {"frequency_cm-1": 77, "symmetry": "B2g", "area_percent_of_strongest": 4, "kinetic_energy_and_motion": "Sr 61%, S 21%, Zn 18%"}, {"frequency_cm-1": 80, "symmetry": "B3g", "area_percent_of_strongest": "<1", "kinetic_energy_and_motion": "Sr 85%"}, {"frequency_cm-1": 81, "symmetry": "B1g", "area_percent_of_strongest": 8, "kinetic_energy_and_motion": "Sr 85%"}, {"frequency_cm-1": 81, "symmetry": "Ag", "area_percent_of_strongest": 32, "kinetic_energy_and_motion": "Sr 74%, Zn 16%"}, {"frequency_cm-1": 85, "symmetry": "B2g", "area_percent_of_strongest": "<1", "kinetic_energy_and_motion": "Sr 72%, Zn 22%"}, {"frequency_cm-1": 88, "symmetry": "Ag", "area_percent_of_strongest": 5, "kinetic_energy_and_motion": "Sr 79%"}, {"frequency_cm-1": 95, "symmetry": "B3g", "area_percent_of_strongest": 7, "kinetic_energy_and_motion": "Zn 79%"}, {"frequency_cm-1": 96, "symmetry": "B2g", "area_percent_of_strongest": 6, "kinetic_energy_and_motion": "Sr 61%, Zn 22%, S 18%"}, {"frequency_cm-1": 100, "symmetry": "Ag", "area_percent_of_strongest": 11, "kinetic_energy_and_motion": "Sr 46%, Zn 39%"}, {"frequency_cm-1": 107, "symmetry": "B1g", "area_percent_of_strongest": 16, "kinetic_energy_and_motion": "Zn 64%, Sr 22%"}, {"frequency_cm-1": 109, "symmetry": "B3g", "area_percent_of_strongest": 5, "kinetic_energy_and_motion": "Sr 94%"}, {"frequency_cm-1": 118, "symmetry": "B2g", "area_percent_of_strongest": 1, "kinetic_energy_and_motion": "Zn 52%, Sr 32%, S 16%"}, {"frequency_cm-1": 126, "symmetry": "Ag", "area_percent_of_strongest": 8, "kinetic_energy_and_motion": "Zn 42%, Sr 37%, S 22%"}, {"frequency_cm-1": 131, "symmetry": "B2g", "area_percent_of_strongest": "<1", "kinetic_energy_and_motion": "Sr 56%, Zn 22%, S 22%"}, {"frequency_cm-1": 142, "symmetry": "Ag", "area_percent_of_strongest": 8, "kinetic_energy_and_motion": "Sr 65%, S 27%"}, {"frequency_cm-1": 155, "symmetry": "B2g", "area_percent_of_strongest": "<1", "kinetic_energy_and_motion": "Sr 76%"}, {"frequency_cm-1": 172, "symmetry": "B2g", "area_percent_of_strongest": 4, "kinetic_energy_and_motion": "S 78%, Sr 19%"}, {"frequency_cm-1": 178, "symmetry": "B3g", "area_percent_of_strongest": 14, "kinetic_energy_and_motion": "S 98%"}, {"frequency_cm-1": 182, "symmetry": "B1g", "area_percent_of_strongest": "<1", "kinetic_energy_and_motion": "S 80%, Sr 20%"}, {"frequency_cm-1": 184, "symmetry": "Ag", "area_percent_of_strongest": 16, "kinetic_energy_and_motion": "S 81%"}, {"frequency_cm-1": 193, "symmetry": "B3g", "area_percent_of_strongest": 23, "kinetic_energy_and_motion": "S 85%"}, {"frequency_cm-1": 194, "symmetry": "B1g", "area_percent_of_strongest": 13, "kinetic_energy_and_motion": "S 81%, Sr 16%"}, {"frequency_cm-1": 208, "symmetry": "Ag", "area_percent_of_strongest": 2, "kinetic_energy_and_motion": "S 79%, Sr 17%"}, {"frequency_cm-1": 222, "symmetry": "B2g", "area_percent_of_strongest": "<1", "kinetic_energy_and_motion": "S 85%"}, {"frequency_cm-1": 226, "symmetry": "Ag", "area_percent_of_strongest": 22, "kinetic_energy_and_motion": "S 90%"}, {"frequency_cm-1": 248, "symmetry": "B2g", "area_percent_of_strongest": 43, "kinetic_energy_and_motion": "S 94%"}, {"frequency_cm-1": 250, "symmetry": "B3g", "area_percent_of_strongest": "<1", "kinetic_energy_and_motion": "S 87%; stretches Zn–S"}, {"frequency_cm-1": 250, "symmetry": "B1g", "area_percent_of_strongest": 6, "kinetic_energy_and_motion": "S 86%; stretches Zn–S"}, {"frequency_cm-1": 253, "symmetry": "Ag", "area_percent_of_strongest": 1, "kinetic_energy_and_motion": "S 75%, Zn 24%; stretches Zn–S"}, {"frequency_cm-1": 268, "symmetry": "B2g", "area_percent_of_strongest": 8, "kinetic_energy_and_motion": "S 82%"}, {"frequency_cm-1": 282, "symmetry": "Ag", "area_percent_of_strongest": 21, "kinetic_energy_and_motion": "S 82%, Zn 17%; stretches Zn–S"}, {"frequency_cm-1": 316, "symmetry": "B2g", "area_percent_of_strongest": 6, "kinetic_energy_and_motion": "S 86%; stretches Zn–S"}, {"frequency_cm-1": 321, "symmetry": "Ag", "area_percent_of_strongest": 100, "kinetic_energy_and_motion": "S 87%; stretches Zn–S"}, {"frequency_cm-1": 330, "symmetry": "B2g", "area_percent_of_strongest": 4, "kinetic_energy_and_motion": "S 78%, Zn 17%; stretches Zn–S"}], "optical_modes_by_where_symmetry_allows_them": {"Raman": "12Ag + 6B1g + 12B2g + 6B3g", "infrared": "11B1u + 5B2u + 11B3u", "neither Raman nor infrared": "6Au"}, "mean_electronic_permittivity": 4.86}, "ground_state": {"method": "r²SCAN", "program": "dft", "energy_above_hull_meV_per_atom": 36, "magnetic_order": "none"}, "notes_on_the_results": {"notes": ["Its lines under 50 cm⁻¹ aren't counted among the strongest, in the shares or in the efficiencies. They lie close to the laser's own line, and their areas go nearly as the inverse square of an unsure frequency. As calculated, and in percent of the strongest line above 50 cm⁻¹, the area is 4 at 49 cm⁻¹.", "In the vibration at 321 cm⁻¹, with the largest move of an atom taken as 0.1 Å, the first-order changes of length include 0.00 to +0.13 Å for Zn–S (2.32 to 2.40 Å long, and changing most at 2.32) and −0.09 to +0.03 Å for Sr–S (2.94 to 3.23 Å long, and changing most at 3.17).", "For the three strongest lines above 50 cm⁻¹, the sites with at least 15% of the kinetic energy are: S3 (67%) and S2 (18%) in the Ag line at 321 cm⁻¹; S1 (50%) and S2 (36%) in the B2g line at 248 cm⁻¹; Sr1 (39%), Sr2 (35%) and Zn (16%) in the Ag line at 81 cm⁻¹. An element's sites are numbered in the structure's order.", "With a least direct gap of only 2.80 eV in r²SCAN, the Raman strengths are rough, and in our test a gap of 1.2 eV gave ZnO the wrong strongest line. They grow fast as a gap narrows, so any error in the gap shows in them, and a laser of 2.33 eV that is near the real gap, or above it, gives other strengths, by resonance.", "A separate calculation of its harmonic spectrum, by frozen waves, found no imaginary mode at its own wavevectors."]}, "run_times": {"this_property": ["r²SCAN DFPT Γ-point phonons, permittivity and Born charges with their ground state (24 atoms, 30 k-points, further k-points of its own for the field's response): 2.3 min on 16 vCPUs (AMD EPYC).", "r²SCAN DFPT Raman tensors and χ⁽²⁾ with their ground state (24 atoms, 36 k-points, 64-point k-mesh for the density and further k-points of its own for the field's response): 5.6 min on 16 vCPUs (AMD EPYC).", "Together these used 2.1 vCPU-hours."]}}